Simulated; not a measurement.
{"formula": "CaAg2Ge2", "space_group": "P4/nmm", "property": "electric field gradients and quadrupole couplings", "method": {"name": "r²SCAN", "program": "dft", "known_error": "In our tests on 74 crystals, 83 quadrupole couplings of various elements lay typically 10% from the measured ones, and within 25% four times in five, though small ones can be far off."}, "notes": ["The gradients are for atoms at rest. Vzz is the tensor's principal value of largest size. A coupling is the size of eQVzz/h, for the isotope's tabulated quadrupole moment Q (Stone, IAEA, INDC(NDS)-0833, 2021). A site's number counts its element's sites in the structure's order."], "caution": "Some of these results are doubtful; see the notes after them.", "structure": {"origin_choice": 2, "cell": {"a": 4.289, "c": 11.23}, "sites": [["Ca", "2c", 0.25, 0.25, 0.2416], ["Ag", "2a", 0.75, 0.25, 0], ["Ag", "2c", 0.25, 0.25, 0.6394], ["Ge", "2b", 0.75, 0.25, 0.5], ["Ge", "2c", 0.25, 0.25, 0.8624]], "relaxed_in": "r²SCAN", "starting_structure": "a guess, made by putting other elements into a structure that a learned potential had relaxed, and scaling its cell"}, "values": {"sites": {"Ca": {"Vzz_1e21_V_per_m2": 1.19, "asymmetry": 0.0, "Vzz_axis": "along c", "isotope": "43Ca", "quadrupole_coupling_size_MHz": 1.18, "highest_NQR_line_MHz": 0.252}, "Ag1": {"Vzz_1e21_V_per_m2": -0.78, "asymmetry": 0.0}, "Ag2": {"Vzz_1e21_V_per_m2": -4.78, "asymmetry": 0.0}, "Ge1": {"Vzz_1e21_V_per_m2": -7.43, "asymmetry": 0.0, "isotope": "73Ge", "quadrupole_coupling_size_MHz": 35.2, "highest_NQR_line_MHz": 5.87}, "Ge2": {"Vzz_1e21_V_per_m2": null}}}, "ground_state": {"method": "r²SCAN", "program": "dft", "energy_above_hull_meV_per_atom": 112, "magnetic_order": "none"}, "notes_on_the_results": {"notes": ["In 10²¹ V/m², Vzz comes out as −0.22 (asymmetry 0.00) at Ge2. That isn't given as a value, since it changes much with the k-points.", "At Ag1, Ag2 and Ge1, a coarser mesh of k-points may change the gradient by up to a quarter, or by 0.04 × 10²¹ V/m² where it is small.", "The remaining notes are on the crystal's structure and ground state.", "Another structure of this formula, a measured one (COD 7209366) in space group I4/mmm, lies 97 meV per atom below the crystal."]}, "run_times": {"this_property": ["r²SCAN single point with electric field gradients, 2 runs (10 atoms): 10 s (1,960 k-points) and 13 s (968 k-points) on 16 vCPUs."]}}